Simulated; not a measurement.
{"formula": "CdS", "space_group": "F-43m", "property": "relaxed structure and ground state", "method": {"name": "r²SCAN+rVV10", "program": "dft", "in_general": "The crystal is relaxed with density functional theory in a plane-wave PAW code, using r²SCAN+rVV10, with spin. That is r²SCAN, a meta-GGA functional, with the nonlocal rVV10 term for dispersion forces. DFT starts from a learned potential's guess (PET-MAD or PET-OMat) where that lies near the starting structure, and from the starting structure too where the guess goes far. A few collinear magnetic orders are tried wherever a moment survives, and the relaxation keeps the starting symmetry unless such an order lowers it. All this is at 0 K, for perfectly ordered crystals, without zero-point energy, spin–orbit coupling or a Hubbard U."}, "structure": {"cell": {"a": 5.851}, "sites": [["Cd", "4a", 0, 0, 0], ["S", "4c", 0.25, 0.25, 0.25]], "relaxed_in": "r²SCAN+rVV10", "starting_structure": "a measured one from the Crystallography Open Database", "before_relaxation": {"space_group": "F-43m", "cell": {"a": 5.81}, "sites": [["Cd", "4a", 0, 0, 0], ["S", "4c", 0.25, 0.25, 0.25]]}}, "values": {"volume_Å3_per_atom": 25.04, "density_g_per_cm3": 4.79, "formation_energy_eV_per_atom": -0.783, "cohesive_energy_eV_per_atom": 2.99, "band_gap_eV": 1.52, "least_direct_gap_eV": 1.52, "magnetic_order": "none"}, "measured": ["Measured at an unlisted temperature: a = 5.810 Å (Angewandte Chemie (German Edition) 46, 538, 1933; COD 1011251). Cells that old were often given in kX units, and so may be 0.2% too short. The relaxed volume is 2.1% larger."], "notes_on_the_results": {"notes": ["Relaxed CdS: space group F-43m, 2 atoms in the primitive cell, 25.04 Å³ per atom, 4.79 g/cm³", "Neighbours: Cd has 4 S at 2.53 Å [CdS₄ tetrahedron]. S has 4 Cd at 2.53 Å.", "Formation energy: −0.783 eV per atom, from hcp Cd (space group P6_3/mmc) and orthorhombic S₈ (space group Fddd).", "Magnetism: no moments survive from a start with parallel spins.", "Band gap (r²SCAN+rVV10): 1.52 eV, direct, at Γ."]}, "run_times": {"this_calculation": ["r²SCAN+rVV10 single point, 2 runs (2 atoms): 5 s (9×9×9 k-mesh) and 10 s (6×6×6 k-mesh, spin-polarised) on 4 vCPUs (Intel Xeon).", "r²SCAN+rVV10 relaxation (2 atoms, 6×6×6 k-mesh, 4 steps): 12 s on 4 vCPUs (Intel Xeon).", "r²SCAN+rVV10 single point with band energies, 2 runs (2 atoms, 6×6×6 k-mesh): 4 s (bands at 2 k-points) and 5 s (bands at 45 k-points) on 4 vCPUs (Intel Xeon).", "Together these used 2.4 vCPU-minutes."]}}